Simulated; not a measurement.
{"material": "amorphous SiO₂/largely crystalline HfO₂ with an oxide layer of 50% C and 50% Ta", "family": "dipole layers between amorphous silica and largely crystalline hafnia", "design": {"dopant": "Ta", "codopant": "C", "share": 50}, "added_cations_1e14_per_cm2": {"C": 3.63, "Ta": 3.63}, "method": "Learned potentials made this structure. NEP89 quenched the two films, and PET-MAD relaxed them, and then, with every mass set to 25 u, melted the middle of the stack at 5000 K, held it at 3200 K for 4.5 ps, cooled it to 1400 K in 9 ps and then to 100 K, and relaxed it. r²SCAN at 500 eV (PAW, Γ point, dipole correction) then relaxed it for up to 12 steps, towards 0.12 eV/Å. Atoms tagged 0 stayed where the potentials put them, and those tagged 2 moved as one body. The undoped stacks' and crystalline oxides' values were calculated beforehand in the DFT code, with the same PAW files. A threshold shift is the vacuum step of a blank, which is the same stack with a layer of HfO₂, less this stack's. In trials with C alone, no chain of bonds joined the silica to the hafnia in 12 of 16 cells. The shift of such a cell is that of two separate faces with the oxide between them, and not of a bonded gate stack. About half of the carbon was free CO₂.", "check_against_measurements": "This method missed its check: for six elements, differences between mean shifts were 0.32 V off, where 0.25 was allowed and predicting no change gives 0.44. That supports a large change's direction, and not its size. The other quantities are unchecked.", "limits": "There is no silicon channel, gate metal or fixed charge, and the layer was put at the interface by hand. The potentials have no explicit long-range electrostatics. PET-MAD's energies favour large dipoles more than r²SCAN's do, so it probably exaggerates differences between layers. The slab's free faces can set its gap. The melt's height is fixed by an assumed volume for each oxide, which the added thickness mostly repeats.", "note": "This is one small glass. Its step scatters from glass to glass by 0.6 to 1.2 V, depending on the layer, so only the mean of many is a prediction. A state's shares are as the DFT code divides it among the atoms, and another division would give other shares.", "zero_of_the_shifts": "The blank only adds HfO₂ to HfO₂, which should shift nothing, yet its vacuum step lies 0.26 ± 0.05 V from that of the stack with no layer, for an unknown cause. So the zero of these shifts is unsure by about that much, and those from the blank were mostly more negative than the measured ones.", "threshold_shift_of_all_cells_V": {"mean": -0.28, "standard_error": 0.088, "cells": 122, "mean_from_the_stack_with_no_layer": -0.017}, "r2SCAN": {"vacuum_step_hafnia_less_silica_eV": -1.583, "slab_gap_eV": 4.034, "highest_filled_state_shares": {"O": 0.95, "Si": 0.0, "Hf": 0.05, "Ta": 0.0, "C": 0.0}, "lowest_empty_state_shares": {"O": 0.34, "Si": 0.0, "Hf": 0.05, "Ta": 0.58, "C": 0.03}, "threshold_shift_V": -0.323, "largest_force_left_eV_per_angstrom": 0.252, "dopants": {"C": {"effective_coordination_number": 2.5, "oxygen_bond_angstrom": 1.223, "share_of_its_oxygens_on_Si": 0.0, "share_of_its_oxygens_on_Hf": 0.5}, "Ta": {"effective_coordination_number": 4.92, "oxygen_bond_angstrom": 1.926, "share_of_its_oxygens_on_Si": 0.11, "share_of_its_oxygens_on_Hf": 0.68}}, "Si_O_Si_bridges": 47, "oxygens_on_one_Si": 2, "O_O_bonds": 0}, "structure_from_the_learned_potentials": {"cell_angstrom": [10.5, 10.5, 30.0], "elements": "O O O O O Si O Si O O O O Si O Si O Si O Si O O O O Si O Si Si Si O Si O O O Si O Si Si O Si Si O O Si O O Si O Si O O O O O O O Si Si O O O O Si O O O O O O Si O O Si O Hf O O O O Hf Hf O O Hf O O Hf O O Hf O Hf O O O O O Hf O Hf O O O O O O O Hf O O O Hf Hf Hf O O Hf O Hf Hf O O O Hf Hf Hf O O O O O O Hf Hf Hf O O Hf O O O O O O Hf Ta O O Ta O C O C O O O Ta O C O O O O O Ta C O O O O O", "tags": "00010111010101100110000000010110111000000010110111001100010111111011110112222121121122112121222212112222122121122112121222111122211211121111121211111111111111111111111111", "positions_angstrom": [[1.98, 3.914, 7.854], [7.871, 2.614, 7.972], [5.545, 5.747, 6.476], [4.886, 8.002, 10.253], [4.013, 0.08, 5.896], [1.33, 1.586, 11.743], [3.189, 4.737, 10.302], [0.556, 4.667, 11.613], [9.98, 6.447, 5.094], [8.571, 2.6, 12.555], [4.756, 4.007, 8.244], [5.398, 0.534, 11.622], [0.583, 4.335, 8.584], [6.892, 9.468, 10.121], [3.58, 8.478, 11.104], [0.914, 9.46, 8.834], [7.845, 2.907, 6.357], [0.841, 3.105, 11.8], [2.013, 0.016, 9.378], [8.814, 4.104, 5.836], [8.344, 1.584, 5.522], [6.611, 7.559, 8.153], [1.002, 4.284, 5.44], [5.262, 9.753, 6.512], [1.362, 9.98, 6.32], [8.335, 0.04, 6.044], [10.143, 5.045, 5.935], [9.037, 1.2, 11.878], [5.351, 8.254, 5.889], [5.535, 4.414, 12.165], [0.046, 0.782, 12.362], [2.798, 0.661, 8.148], [9.617, 5.038, 12.249], [6.637, 9.968, 11.669], [0.347, 10.133, 18.295], [9.176, 7.733, 5.733], [5.084, 4.227, 6.674], [10.095, 8.07, 7.03], [2.203, 3.553, 6.266], [0.196, 9.522, 7.385], [6.27, 3.27, 6.106], [4.989, 9.603, 8.099], [4.328, 1.736, 11.782], [9.394, 0.018, 7.299], [8.856, 1.367, 10.251], [4.397, 3.805, 9.763], [2.123, 1.965, 5.961], [3.048, 5.725, 11.585], [8.009, 0.043, 12.273], [5.698, 4.33, 10.559], [6.756, 10.362, 6.383], [8.835, 9.25, 5.115], [2.656, 7.18, 11.034], [3.652, 8.883, 12.674], [10.26, 2.956, 8.756], [2.582, 0.539, 6.548], [6.294, 7.138, 6.606], [2.996, 9.75, 10.357], [7.734, 7.048, 5.925], [4.411, 5.56, 12.473], [8.31, 3.898, 10.307], [8.348, 4.077, 11.937], [7.04, 4.731, 12.65], [1.739, 5.361, 12.457], [1.343, 1.207, 10.186], [10.331, 5.324, 7.537], [4.1, 2.288, 10.249], [0.609, 5.062, 10.031], [8.776, 2.686, 9.316], [4.958, 2.967, 12.664], [3.7, 4.014, 5.858], [5.866, 8.662, 9.138], [6.041, 9.117, 16.011], [1.82, 7.335, 23.378], [5.317, 0.652, 24.906], [0.069, 0.966, 23.079], [5.316, 3.459, 24.844], [3.5, 5.814, 19.715], [8.82, 2.085, 23.373], [5.174, 1.458, 19.476], [5.25, 0.382, 14.365], [1.817, 0.652, 24.901], [3.375, 3.945, 20.798], [7.233, 5.126, 19.043], [5.321, 8.712, 24.852], [5.32, 7.336, 23.382], [5.039, 7.247, 17.604], [1.735, 10.11, 20.798], [3.57, 10.001, 24.477], [1.893, 7.544, 21.124], [0.071, 10.003, 24.475], [8.992, 4.831, 20.782], [3.569, 0.967, 23.086], [8.82, 5.9, 24.903], [5.315, 5.899, 24.905], [7.073, 8.744, 22.9], [6.446, 0.617, 15.909], [0.069, 6.219, 23.083], [4.788, 5.916, 16.093], [5.236, 7.594, 21.164], [1.818, 5.899, 24.899], [3.569, 6.219, 23.083], [1.816, 3.46, 24.838], [7.069, 6.22, 23.09], [1.433, 4.843, 20.563], [3.563, 3.489, 22.888], [0.067, 4.748, 24.468], [5.186, 0.272, 17.723], [0.069, 8.74, 22.897], [8.55, 3.902, 17.003], [0.026, 3.33, 20.831], [3.565, 4.749, 24.469], [5.318, 2.085, 23.376], [8.772, 2.342, 21.286], [0.001, 2.525, 18.956], [7.07, 10.002, 24.481], [5.539, 2.216, 21.294], [1.818, 2.084, 23.37], [7.05, 8.997, 20.828], [1.822, 8.71, 24.847], [8.818, 3.461, 24.842], [0.064, 3.49, 22.885], [1.628, 6.356, 19.316], [5.473, 6.245, 19.511], [10.499, 9.093, 20.792], [5.273, 10.099, 20.423], [7.067, 3.493, 22.89], [7.069, 0.97, 23.092], [8.821, 8.712, 24.855], [7.128, 7.649, 19.367], [2.156, 0.87, 17.547], [7.067, 4.75, 24.474], [7.191, 3.64, 20.773], [3.371, 9.02, 20.798], [8.817, 7.53, 21.282], [8.824, 0.653, 24.903], [8.832, 6.418, 19.539], [1.82, 2.495, 21.326], [5.016, 4.752, 17.899], [5.925, 2.468, 16.429], [6.76, 2.6, 19.018], [3.578, 8.743, 22.896], [3.261, 8.694, 18.797], [8.82, 7.338, 23.383], [10.274, 3.54, 17.458], [3.43, 9.13, 15.759], [8.604, 7.003, 17.182], [6.619, 3.898, 17.354], [6.518, 5.089, 15.851], [8.906, 1.23, 16.167], [8.32, 1.087, 15.029], [8.778, 7.099, 16.034], [3.668, 2.667, 19.355], [1.26, 4.104, 16.317], [6.264, 8.83, 12.776], [4.43, 9.055, 17.263], [3.164, 4.78, 15.506], [2.245, 4.945, 16.359], [8.284, 0.774, 17.183], [8.97, 7.197, 14.906], [10.423, 5.225, 18.449], [4.9, 7.178, 14.635], [10.037, 1.86, 16.268], [4.894, 8.993, 14.104], [1.249, 0.262, 17.925], [2.828, 1.375, 12.363], [5.421, 4.735, 20.891], [2.312, 5.9, 17.214], [0.01, 7.663, 19.322], [8.74, 10.0, 20.565]]}, "structure_after_r2SCAN": {"cell_angstrom": [10.5, 10.5, 30.0], "elements": "O O O O O Si O Si O O O O Si O Si O Si O Si O O O O Si O Si Si Si O Si O O O Si O Si Si O Si Si O O Si O O Si O Si O O O O O O O Si Si O O O O Si O O O O O O Si O O Si O Hf O O O O Hf Hf O O Hf O O Hf O O Hf O Hf O O O O O Hf O Hf O O O O O O O Hf O O O Hf Hf Hf O O Hf O Hf Hf O O O Hf Hf Hf O O O O O O Hf Hf Hf O O Hf O O O O O O Hf Ta O O Ta O C O C O O O Ta O C O O O O O Ta C O O O O O", "tags": "00010111010101100110000000010110111000000010110111001100010111111011110112222121121122112121222212112222122121122112121222111122211211121111121211111111111111111111111111", "positions_angstrom": [[1.98, 3.914, 7.854], [7.871, 2.614, 7.972], [5.545, 5.747, 6.476], [4.946, 8.036, 10.261], [4.013, 0.08, 5.896], [1.39, 1.563, 11.735], [3.211, 4.621, 10.35], [0.596, 4.637, 11.623], [9.98, 6.447, 5.094], [8.635, 2.545, 12.572], [4.756, 4.007, 8.244], [5.435, 0.419, 11.639], [0.583, 4.335, 8.584], [6.964, 9.488, 10.047], [3.638, 8.438, 11.134], [0.914, 9.46, 8.834], [7.845, 2.907, 6.357], [0.9, 3.079, 11.821], [2.038, -0.014, 9.386], [8.814, 4.104, 5.836], [8.344, 1.584, 5.522], [6.611, 7.559, 8.153], [1.002, 4.284, 5.44], [5.262, 9.753, 6.512], [1.362, 9.98, 6.32], [8.335, 0.04, 6.044], [10.143, 5.045, 5.935], [9.099, 1.158, 11.865], [5.351, 8.254, 5.889], [5.584, 4.344, 12.159], [0.111, 0.736, 12.33], [2.798, 0.661, 8.148], [9.659, 4.986, 12.272], [6.723, 9.904, 11.614], [0.743, 9.912, 18.467], [9.176, 7.733, 5.733], [5.084, 4.227, 6.674], [10.095, 8.07, 7.03], [2.203, 3.553, 6.266], [0.196, 9.522, 7.385], [6.27, 3.27, 6.106], [4.989, 9.603, 8.099], [4.398, 1.658, 11.75], [9.394, 0.018, 7.299], [8.895, 1.342, 10.244], [4.441, 3.746, 9.762], [2.123, 1.965, 5.961], [3.098, 5.656, 11.6], [8.063, 0.005, 12.259], [5.735, 4.295, 10.552], [6.756, 10.362, 6.383], [8.835, 9.25, 5.115], [2.754, 7.113, 11.027], [3.811, 8.749, 12.725], [10.26, 2.956, 8.756], [2.582, 0.539, 6.548], [6.294, 7.138, 6.606], [2.968, 9.694, 10.414], [7.734, 7.048, 5.925], [4.456, 5.477, 12.485], [8.325, 3.854, 10.334], [8.395, 4.024, 11.96], [7.077, 4.656, 12.671], [1.774, 5.343, 12.469], [1.405, 1.214, 10.173], [10.331, 5.324, 7.537], [4.217, 2.204, 10.213], [0.633, 5.041, 10.043], [8.785, 2.665, 9.314], [5.043, 2.876, 12.634], [3.7, 4.014, 5.858], [5.896, 8.678, 9.119], [6.442, 8.848, 15.953], [2.349, 7.028, 23.332], [5.847, 0.345, 24.859], [0.599, 0.658, 23.033], [5.846, 3.152, 24.797], [4.031, 5.532, 19.68], [9.35, 1.778, 23.327], [5.688, 1.168, 19.436], [5.604, 0.127, 14.376], [2.347, 0.345, 24.854], [3.886, 3.661, 20.75], [7.759, 4.824, 18.985], [5.85, 8.405, 24.806], [5.85, 7.029, 23.336], [5.55, 7.001, 17.58], [2.278, 9.806, 20.803], [4.1, 9.694, 24.431], [2.412, 7.238, 21.089], [0.601, 9.696, 24.429], [9.525, 4.522, 20.705], [4.098, 0.66, 23.039], [9.349, 5.593, 24.857], [5.844, 5.592, 24.859], [7.603, 8.437, 22.854], [6.892, 0.336, 15.848], [0.599, 5.912, 23.037], [5.292, 5.68, 16.06], [5.782, 7.281, 21.128], [2.347, 5.592, 24.852], [4.098, 5.912, 23.037], [2.345, 3.152, 24.792], [7.598, 5.913, 23.044], [1.952, 4.55, 20.465], [4.092, 3.182, 22.842], [0.596, 4.441, 24.422], [5.622, 0.014, 17.67], [0.598, 8.432, 22.851], [9.066, 3.617, 16.97], [0.561, 3.036, 20.777], [4.095, 4.442, 24.423], [5.848, 1.778, 23.33], [9.304, 2.046, 21.23], [0.576, 2.286, 18.88], [7.6, 9.695, 24.435], [6.082, 1.887, 21.248], [2.348, 1.777, 23.323], [7.577, 8.679, 20.78], [2.352, 8.403, 24.801], [9.347, 3.154, 24.796], [0.594, 3.183, 22.838], [2.174, 6.08, 19.225], [6.004, 5.942, 19.463], [11.027, 8.786, 20.757], [5.782, 9.771, 20.346], [7.597, 3.186, 22.844], [7.599, 0.663, 23.046], [9.35, 8.404, 24.809], [7.671, 7.341, 19.312], [2.588, 0.504, 17.582], [7.597, 4.443, 24.428], [7.721, 3.325, 20.714], [3.89, 8.707, 20.763], [9.352, 7.216, 21.231], [9.354, 0.346, 24.856], [9.374, 6.114, 19.478], [2.35, 2.209, 21.277], [5.528, 4.48, 17.843], [6.439, 2.203, 16.36], [7.25, 2.312, 18.952], [4.107, 8.436, 22.849], [3.69, 8.338, 18.762], [9.35, 7.031, 23.337], [10.806, 3.263, 17.37], [3.814, 8.872, 15.78], [9.122, 6.771, 17.053], [7.135, 3.633, 17.288], [7.028, 4.87, 15.817], [9.376, 0.902, 16.133], [8.786, 0.805, 14.987], [9.018, 7.002, 15.91], [4.2, 2.391, 19.308], [1.813, 3.809, 16.247], [6.427, 8.667, 12.638], [4.872, 8.79, 17.245], [3.726, 4.456, 15.414], [2.811, 4.628, 16.269], [8.762, 0.397, 17.131], [8.951, 7.246, 14.785], [10.956, 4.966, 18.342], [5.306, 6.947, 14.59], [10.502, 1.538, 16.256], [5.172, 8.767, 14.07], [1.668, -0.028, 18.035], [2.894, 1.334, 12.339], [5.952, 4.425, 20.834], [2.907, 5.59, 17.122], [0.546, 7.368, 19.279], [9.259, 9.689, 20.572]]}, "run_times": ["melt and quench of 2 cells with the learned potential PET-MAD, 64 runs (170 atoms): 2,721 to 7,234 s each on 4 vCPUs (AMD EPYC, Intel Xeon).", "r²SCAN relaxation, 125 runs (170 atoms): 143 to 1,451 s each on 16 vCPUs (AMD EPYC, Intel Xeon).", "HSE06 single point, 4 runs (170 atoms): 526 to 774 s each on 16 vCPUs (AMD EPYC, Intel Xeon)."]}